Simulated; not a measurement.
{"formula": "HfTiO4", "space_group": "I4_1/a", "property": "point defect", "of": {"defect": "Al on Ti's site"}, "method": {"name": "HSE06 supercell at one k-point, with the atoms held where r²SCAN left them after a search in PBEsol, and corrected for its size", "program": "VASP 6.6.1, with our DFT code for the band gap and the permittivities, and pydefect 0.10.1 for the correction", "known_error": "Only two deep acceptors' levels were checked, which were 0.06 and 0.13 eV deeper than measured; it binds localised holes less deeply than our study in r²SCAN, by up to 2 eV in the widest gaps."}, "notes": ["Charges from +1 to −1 were calculated, in a supercell of 96 atoms whose images lie 9.9 Å apart. There, at one mean-value k-point, away from Γ, VASP relaxed eleven defect structures with PBEsol, and then, with r²SCAN, the best at each charge that the defect held. A relaxation stops, often at its first step in the second functional, once it is predicted to gain under 4 meV more in the first or 8 meV in the second, and that gain is counted. One that runs out of steps may have up to 50 meV left. The size correction (after Kumagai and Oba) uses a static permittivity of 16 to 34 by axis.", "VASP then ran HSE06 on three of the defect's structures and on the perfect cell, with the atoms held. Those are the states that were stable in r²SCAN or might become so, and the hybrid hasn't tested any other charge. The valence-band top is the perfect cell's highest level, moved by r²SCAN's step from its k-point to the true top, and the gap of 5.0 eV is HSE06's by our DFT code. These values leave out spin–orbit coupling, which hardly changes the ground state's gap.", "This Al has no valence electron left to give once the defect's charge is −1, so at +1 the further holes are on the host's atoms. Only the nearest neighbours are listed, so longer bonds may be left out.", "In such a compound of Ti, HSE06's gap may be too wide as well as too narrow, and the levels' depths err with it.", "The remaining notes are on the crystal's structure and ground state.", "In a wide-gap oxide of Ti, V, Nb, Ta, Mo or W, the gap in r²SCAN is typically 0 to 15% below the measured edge of absorption, by our tests."], "caution": "Some of these results are doubtful; see the notes after them.", "structure": {"origin_choice": 2, "cell": {"a": 4.944, "c": 10.421}, "sites": [["Hf", "4a", 0, 0.25, 0.125], ["Ti", "4b", 0, 0.25, 0.625], ["O", "16f", 0.1862, 0.0172, 0.2885]], "relaxed_in": "r²SCAN", "starting_structure": "a calculated one from the Alexandria database"}, "values": {"host_band_gap_eV": 4.97, "stable_charges": [1, -1], "transition_levels": [{"charges": "+1/-1", "above_valence_band_eV": 0.95, "below_conduction_band_eV": 4.02}]}, "ground_state": {"method": "r²SCAN", "program": "our DFT code", "energy_above_hull_meV_per_atom": 19, "magnetic_order": "none"}, "notes_on_the_results": {"notes": ["As the Fermi level rises through the gap, the defect's charge goes from +1 to −1. (+1/−1) lies 0.95 eV above the valence-band top and 4.02 eV below the conduction-band bottom. It takes more than one electron at once (negative U), and there the charge 0 lies 0.39 eV higher.", "Counting from the valence-band top, the study from r²SCAN's energies, in the same gap, has (+1/0) at 0.79 eV; (0/−1) at 0.82 eV. That study's energy at a charge of 0 isn't plain r²SCAN's, whose self-interaction tends to spread a carrier. The trapped hole's energy is taken from its orbital, as calculated in the same structure without that carrier.", "At a charge of −1, it has 4 O at 1.81 Å, where Ti had 4 O at 1.85 Å. At a charge of +1, it has 5 O at 1.77 to 2.09 Å, where Ti had 4 O at 1.85 Å, and lies 0.5 Å off the site, and one O atom has moved 1.0 Å off its site, and two O have formed a bond of 1.50 Å.", "At a charge of +1, HSE06 leaves a force of 1.0 eV/Å, net of any in the perfect cell, on an atom, so that state might gain up to some tenths of an eV by relaxing. With self-interaction taken out, the study in r²SCAN traps a hole 0.82 eV from the valence-band top, at a charge of 0. Methods can differ by half an eV or more on such a carrier, even on one structure."]}, "run_times": {"this_property": ["Our DFT code, r²SCAN single point (12 atoms, 75 k-points): 7 s on 4 vCPUs (Intel Xeon).", "Our DFT code, HSE06 single point with band energies (12 atoms, 4×4×4 k-mesh, bands at 3 k-points): 39 s on 16 vCPUs (AMD EPYC).", "Our DFT code, r²SCAN single point with band energies (12 atoms, 147 k-points, bands at 4 k-points): 9 s on 4 vCPUs (AMD EPYC).", "Our DFT code, r²SCAN DFPT Γ-point phonons, permittivity and Born charges with their ground state (12 atoms, 75 k-points, further k-points of its own for the field's response): 19 s on 16 vCPUs (AMD EPYC).", "pydefect, finite-size charge corrections, 22 runs: 2 to 5 s each on 4 vCPUs, summing to 70 s.", "Its runs, timed or not, include those on the perfect crystal, and the semilocal search for the defect's structures."]}}